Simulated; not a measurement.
{"material": "amorphous Al₅₇B₂₉Si₁₄ oxynitride with 36% N", "family": "silicate glasses and oxynitrides", "design": {"base": "Al", "second": "B", "second_percent": 29, "third": "Si", "third_percent": 14, "fourth": null, "fourth_percent": 0, "nitrogen": 36}, "nominal_atomic_percent": {"Al": 24.46, "B": 12.44, "N": 20.55, "O": 36.54, "Si": 6.01}, "method": "One cell of this glass, which learned potentials quenched from the melt and DFT then relaxed. One cell's values scatter about the glass's. Springs kept the hot anions from pairing. So fast a quench leaves more disorder than a real glass has, and the composition may really crystallise or unmix. VASP then calculated the cells in r²SCAN+rVV10 at one k-point, without spin. A cell counts as relaxed if no force is over 0.15 eV/Å. A learned potential proposes how the ions follow a strain or a field, and directions in which it slides are pinned. That can leave one cell's modulus a fifth too high. The moduli are Voigt's averages, an upper bound. Neighbours are counted within 1.32 times the cation's usual distance to its three nearest anions, and their means are over the cations. The mean bond length averages each kind of bond's median. The formation energy is from the elements' crystals and molecules, whose runs had their own cutoff and k-meshes, with no correction. The electrons' responses are plain r²SCAN's. The spectrum is of independent electrons on a finer mesh, with the empty bands raised by HSE06's shift. Tauc's line is fitted where α is 30,000 to 200,000 per cm, and no gap is given where it ends well below the cells' lowest transitions. The index is at 633 nm, from ε∞ in a finite field, with that spectrum's dispersion.", "check_against_measurements": {"summary": "Against measurements on dense films and bulk glasses of oxides and oxynitrides, this method's mean error, and its root-mean-square error in a change, were: density 1% low and 5% (45 cases); Young's modulus 18% low and 21% (29 cases); index 1% high and 3% (34 cases); dielectric constant κ 3% low and 37% (76 cases); Tauc gap 13% low and 23% (31 cases, and 1 with no value). Over amorphous materials of all sorts, they were 1% high and 2% for 50 bond lengths, and 1% high and 13% for 53 coordination numbers. No formation energy or thermal conductivity was compared.", "properties": {"density": {"bar": "met", "least_change_taken_as_resolved": "12%"}, "Young's modulus": {"bar": "missed, with an error in a change of 21% (23% among films), against a bar of 11% and 64% for predicting no change", "least_change_taken_as_resolved": "26%"}, "refractive index": {"bar": "missed, with an error in a change of 4.1% among films, against a bar of 3.5% and 19% for predicting no change", "least_change_taken_as_resolved": "7%"}, "dielectric constant κ": {"bar": "missed, with an error in a change of 37% (45% among films), against a bar of 15% and 90% for predicting no change", "least_change_taken_as_resolved": "45%"}, "Tauc gap": {"bar": "missed, with an error in a change of 23%, against a bar of 9% and 39% for predicting no change", "least_change_taken_as_resolved": "26%"}, "mean bond length": {"bar": "missed, with an error in a change of 2.7% among films, against a bar of 2% and 22% for predicting no change", "least_change_taken_as_resolved": "4%"}, "mean coordination number": {"bar": "missed, with an error in a change of 13% (15% among films), against a bar of 10% and 69% for predicting no change", "least_change_taken_as_resolved": "17%"}}}, "caution": "Some of these results are doubtful; see the notes after them.", "atoms_in_the_cell": {"Al": 24, "B": 12, "N": 20, "O": 36, "Si": 6}, "density_g_per_cm3": 2.76, "youngs_modulus_gpa": 121.573, "mean_coordination": 3.833, "mean_bond_length_angstrom": 1.718, "formation_energy_ev_per_atom": -2.27, "static_dielectric_constant": 7.728, "refractive_index": 1.757, "tauc_gap_ev": 5.55, "bulk_modulus_gpa": 72.962, "shear_modulus_gpa": 49.731, "electronic_dielectric_constant": 3.025, "hse06_gap_between_levels_at_gamma_ev": 4.683, "failures": [], "structure_from_the_learned_potential": {"cubic_cell_side_angstrom": 10.313, "positions_angstrom": {"Al": [[7.161, 4.146, 0.704], [2.601, 7.526, 7.926], [10.181, 8.865, 8.029], [5.893, 8.213, 4.419], [1.587, 1.538, 5.704], [2.564, 2.591, 1.273], [5.957, 0.49, 3.179], [0.815, 3.248, 3.058], [4.918, 5.307, 6.249], [9.238, 4.297, 5.24], [9.79, 2.64, 0.254], [8.896, 1.452, 4.73], [3.767, 7.172, 0.234], [3.854, 3.152, 4.278], [2.109, 4.196, 6.678], [1.227, 0.315, 1.666], [6.561, 2.662, 5.373], [9.835, 9.016, 3.181], [6.54, 5.279, 3.956], [1.254, 5.095, 0.381], [8.989, 5.749, 3.076], [8.23, 7.064, 6.145], [5.826, 8.11, 7.092], [3.192, 6.968, 5.066]], "B": [[6.821, 5.678, 8.447], [0.331, 1.392, 8.007], [3.174, 3.833, 9.11], [4.256, 10.021, 8.305], [2.75, 9.363, 6.413], [9.456, 9.178, 0.435], [8.033, 9.655, 5.716], [1.211, 8.126, 0.009], [8.964, 4.923, 9.279], [7.915, 7.894, 8.975], [3.941, 0.318, 4.662], [7.473, 8.875, 1.896]], "N": [[10.123, 7.176, 2.97], [8.864, 8.691, 9.445], [2.674, 3.906, 0.012], [7.207, 8.509, 5.724], [7.566, 5.088, 9.531], [5.558, 9.75, 7.761], [7.102, 7.142, 8.154], [5.451, 4.072, 4.805], [7.314, 5.269, 2.188], [4.951, 7.163, 5.749], [0.73, 2.155, 1.529], [8.089, 5.726, 4.891], [9.847, 7.483, 6.828], [8.736, 9.435, 1.641], [9.918, 4.472, 10.246], [5.762, 0.649, 1.331], [0.589, 9.318, 0.499], [1.828, 6.98, 0.729], [2.82, 0.167, 5.481], [3.139, 9.359, 7.744]], "O": [[2.237, 8.033, 6.108], [2.617, 6.991, 3.449], [3.183, 5.356, 5.793], [5.904, 1.932, 6.77], [1.034, 2.326, 7.238], [7.163, 1.504, 4.061], [0.45, 4.866, 5.946], [6.989, 1.257, 9.132], [2.996, 0.842, 1.325], [0.29, 0.134, 7.394], [5.752, 6.806, 3.325], [4.164, 0.549, 9.411], [4.812, 9.63, 4.224], [5.731, 3.155, 0.423], [8.999, 9.928, 4.728], [8.045, 2.488, 0.819], [4.946, 6.086, 0.924], [3.942, 6.957, 8.837], [3.459, 3.794, 7.88], [0.966, 9.922, 3.196], [1.227, 5.031, 2.191], [9.628, 4.129, 3.51], [6.84, 9.166, 3.094], [8.335, 2.891, 5.699], [1.656, 5.79, 7.838], [7.927, 0.338, 6.674], [2.606, 2.967, 5.471], [9.316, 5.139, 7.938], [0.284, 2.0, 4.504], [6.02, 5.057, 7.568], [4.058, 8.795, 0.814], [4.493, 1.487, 4.065], [10.047, 1.646, 9.17], [6.94, 7.857, 1.113], [1.171, 8.001, 8.934], [2.73, 3.187, 2.93]], "Si": [[6.208, 6.556, 1.745], [0.173, 5.977, 7.193], [4.306, 0.045, 0.641], [6.574, 1.771, 0.309], [6.58, 0.768, 7.641], [1.375, 6.673, 2.482]]}}, "structure_relaxed_by_dft": {"cubic_cell_side_angstrom": 10.273, "positions_angstrom": {"Al": [[7.121, 4.126, 0.713], [2.595, 7.48, 7.88], [10.156, 8.874, 7.944], [5.853, 8.167, 4.402], [1.545, 1.492, 5.728], [2.572, 2.595, 1.273], [5.923, 0.478, 3.181], [0.816, 3.243, 3.059], [4.852, 5.244, 6.265], [9.193, 4.273, 5.231], [9.757, 2.63, 0.273], [8.849, 1.442, 4.728], [3.761, 7.126, 0.218], [3.824, 3.142, 4.276], [2.07, 4.129, 6.664], [1.235, 0.321, 1.686], [6.522, 2.646, 5.372], [9.784, 8.994, 3.169], [6.496, 5.265, 3.96], [1.263, 5.08, 0.342], [8.951, 5.73, 3.072], [8.172, 7.026, 6.154], [5.773, 8.058, 7.078], [3.172, 6.911, 5.028]], "B": [[6.801, 5.639, 8.411], [0.338, 1.446, 7.987], [3.229, 3.837, 9.064], [4.245, 9.985, 8.283], [2.748, 9.315, 6.391], [9.428, 9.183, 0.416], [7.994, 9.601, 5.689], [1.22, 8.116, 10.258], [8.925, 4.903, 9.239], [7.888, 7.876, 8.929], [3.907, 0.308, 4.638], [7.439, 8.87, 1.867]], "N": [[10.07, 7.162, 2.948], [8.841, 8.689, 9.375], [2.691, 3.896, 10.267], [7.157, 8.471, 5.7], [7.534, 5.072, 9.508], [5.557, 9.691, 7.777], [7.093, 7.104, 8.1], [5.416, 4.047, 4.8], [7.287, 5.246, 2.189], [4.922, 7.1, 5.737], [0.742, 2.15, 1.534], [8.051, 5.708, 4.877], [9.815, 7.482, 6.769], [8.697, 9.45, 1.616], [9.892, 4.449, 10.182], [5.758, 0.614, 1.324], [0.604, 9.289, 0.509], [1.823, 6.958, 0.701], [2.799, 0.155, 5.466], [3.137, 9.318, 7.719]], "O": [[2.24, 7.975, 6.088], [2.613, 6.958, 3.406], [3.129, 5.298, 5.748], [5.873, 1.906, 6.766], [1.043, 2.41, 7.255], [7.125, 1.498, 4.054], [0.446, 4.85, 5.918], [7.007, 1.251, 9.108], [3.001, 0.842, 1.351], [0.345, 0.204, 7.303], [5.711, 6.779, 3.302], [4.137, 0.581, 9.375], [4.781, 9.577, 4.204], [5.699, 3.126, 0.409], [8.955, 9.884, 4.696], [8.017, 2.483, 0.846], [4.93, 6.042, 0.915], [3.948, 6.905, 8.777], [3.499, 3.816, 7.826], [0.966, 9.887, 3.21], [1.202, 5.014, 2.156], [9.587, 4.109, 3.503], [6.82, 9.121, 3.085], [8.287, 2.878, 5.702], [1.641, 5.758, 7.832], [7.917, 0.322, 6.665], [2.589, 2.905, 5.466], [9.259, 5.149, 7.889], [0.27, 1.996, 4.519], [6.008, 5.008, 7.535], [4.031, 8.756, 0.776], [4.464, 1.477, 4.041], [9.99, 1.62, 9.148], [6.92, 7.829, 1.09], [1.164, 8.0, 8.869], [2.723, 3.21, 2.922]], "Si": [[6.194, 6.526, 1.73], [0.174, 5.974, 7.152], [4.289, 0.05, 0.637], [6.563, 1.745, 0.32], [6.569, 0.75, 7.631], [1.355, 6.654, 2.452]]}}, "notes_on_the_results": {"known_limit": "Over the 6 cells of amorphous Al₅₇B₂₉Si₁₄ oxynitride with 36% N, 7 of the 73 B atoms have only two neighbours. The learned potential's fast quench often leaves such atoms, so boron's coordination here, and the properties that depend on it, needn't be a real glass's."}, "run_times": ["melt and quench on the learned potential PET-MAD-S 1.6 (with VASP's single points, to correct its pressure), 6 runs (98 to 100 atoms): 6,647 to 7,516 s each on 4 vCPUs (AMD EPYC).", "r²SCAN+rVV10 relaxation in VASP, 6 runs (98 to 100 atoms): 219 to 442 s each on 16 vCPUs (AMD EPYC, Intel Xeon).", "r²SCAN response to a field in VASP, 4 runs (98 to 100 atoms): 471 to 742 s each on 16 vCPUs (AMD EPYC, Intel Xeon).", "r²SCAN+rVV10 force constants in VASP, 4 runs (98 to 100 atoms): 489 to 690 s each on 16 vCPUs (AMD EPYC, Intel Xeon).", "r²SCAN+rVV10 elastic constants in VASP, 6 runs (98 to 100 atoms): 529 to 982 s each on 16 vCPUs (AMD EPYC, Intel Xeon).", "HSE06 levels in VASP, 4 runs (98 to 100 atoms): 57 to 116 s each on 16 vCPUs (AMD EPYC, Intel Xeon).", "r²SCAN optical spectrum in VASP, 4 runs (98 to 100 atoms): 391 to 574 s each on 16 vCPUs (AMD EPYC, Intel Xeon)."]}